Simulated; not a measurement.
{"formula": "MgCdCl4", "space_group": "C2/m", "property": "band gap", "method": {"name": "HSE06, without phonons or spin–orbit coupling, but for the values that name the coupling", "program": "dft"}, "notes": ["Coordinates of k are in the reciprocal axes of the conventional cell."], "values": {"band_gap_eV": 5.39, "gap_type": "indirect", "valence_top_at": "zone-boundary point k = (0, 0, 0.5)", "conduction_bottom_at": "Γ", "least_direct_gap_eV": 5.52, "least_direct_gap_at": "Γ", "band_gap_with_spin_orbit_eV": 5.38}, "structure": {"cell": {"a": 13.327, "b": 3.719, "c": 6.489, "beta": 118.93}, "sites": [["Mg", "2a", 0, 0, 0], ["Cd", "2d", 0, 0.5, 0.5], ["Cl", "4i", 0.1215, 0, 0.8018], ["Cl", "4i", 0.3809, 0, 0.7275]], "relaxed_in": "r²SCAN+rVV10", "starting_structure": "a calculated one from the Alexandria database"}, "ground_state": {"method": "r²SCAN+rVV10", "program": "dft", "energy_above_hull_meV_per_atom": 10, "band_gap_eV": 4.6, "magnetic_order": "none"}, "notes_on_the_results": {"notes": ["The gap with spin–orbit coupling is HSE06's, less the 0.01 eV that the coupling takes from the gap in r²SCAN on this structure."], "on_the_method": {"known_error": "In our tests on ten ionic halides to which it gave 4 to 6 eV, HSE06 was 1.1 to 2.6 eV narrower than the measured band gap."}}, "run_times": {"this_property": ["HSE06 single point with band energies (6 atoms, 45 k-points, bands at 7 k-points): 10 s on 16 vCPUs (Intel Xeon).", "r²SCAN single point, 2 runs (6 atoms): 10 s (72 k-points) and 18 s (288 k-points) on 4 vCPUs (Intel Xeon).", "r²SCAN single point with band energies, 2 runs (6 atoms, 72 k-points): 7 s (bands at 25 k-points) and 13 s (bands at 113 k-points) on 4 vCPUs (Intel Xeon).", "r²SCAN+SOC single point with band energies (6 atoms, 72 k-points, with a search for the band edges over many further k-points): 9 s on 16 vCPUs (Intel Xeon).", "Together these used 8.3 vCPU-minutes.", "Of these, the runs added for a study of the band edges with spin–orbit coupling (methods run: r²SCAN, r²SCAN+SOC) used 5.6 vCPU-minutes.", "A calculation may also rest on runs that weren't added for it."]}}